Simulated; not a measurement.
{"formula": "C4H6CdClN2O4P", "space_group": "P-1", "property": "electronic permittivity and Born charges", "method": {"name": "HSE06 perturbation theory, with the ions held, on the structure from r²SCAN+rVV10", "program": "dft", "known_error": "In our tests of HSE06 on 19 crystals without moments, the electronic permittivity was typically 2% from the measured one, and at worst 35% too low, but no tested crystal was molecular or hydrogen-bonded."}, "notes": ["The indices and the reflectance, at normal incidence, hold well below the gap and above the vibrations, and the polarisability is by Clausius and Mossotti's relation. A single permittivity is a mean over directions, and the single index and the reflectance follow from the mean electronic permittivity. The principal indices are listed lowest first, and the birefringence is their spread.", "Tensors have x along a and y in the plane of a and b, and a Born tensor is that of the atom at its site's listed position, with a row for each direction of the field. An element's sites are numbered in the structure's order.", "The structure's stability wasn't tested in HSE06.", "The remaining notes are on the crystal's structure and ground state.", "The gap in r²SCAN+rVV10 is typically 20 to 30% too narrow, by our tests."], "structure": {"cell": {"a": 5.633, "b": 6.894, "c": 11.432, "alpha": 78.14, "beta": 76.51, "gamma": 72.62}, "sites": [["Cd", "2i", 0.0014, 0.4657, 0.1793], ["C", "2i", 0.3172, 0.0641, 0.74], ["C", "2i", 0.3094, 0.9882, 0.1395], ["C", "2i", 0.4823, 0.1131, 0.2611], ["C", "2i", 0.4923, 0.1885, 0.8599], ["P", "2i", 0.4611, 0.3178, 0.3444], ["O", "2i", 0.0825, 0.7863, 0.4516], ["O", "2i", 0.2759, 0.6617, 0.6649], ["O", "2i", 0.2666, 0.5023, 0.2945], ["O", "2i", 0.3668, 0.2422, 0.4807], ["N", "2i", 0.3049, 0.2139, 0.8004], ["N", "2i", 0.2977, 0.1383, 0.1993], ["H", "2i", 0.1675, 0.7499, 0.5218], ["H", "2i", 0.1675, 0.6799, 0.3992], ["H", "2i", 0.1606, 0.0109, 0.0888], ["H", "2i", 0.164, 0.0817, 0.6932], ["H", "2i", 0.1815, 0.2329, 0.5036], ["H", "2i", 0.483, 0.3096, 0.9093], ["Cl", "2i", 0.1919, 0.6619, 0.9723]], "relaxed_in": "r²SCAN+rVV10", "starting_structure": "a measured one from the Crystallography Open Database"}, "values": {"electronic_permittivity": 2.89, "refractive_index": 1.7, "principal_refractive_indices": [1.587, 1.726, 1.78], "birefringence": 0.193, "reflectance_below_the_gap": 0.067, "electronic_polarisability_Å3_per_formula_unit": 18.8, "electronic_permittivity_tensor": [[2.91, -0.01, 0.23], [-0.01, 3.02, 0.19], [0.23, 0.19, 2.73]], "born_charges_e": [{"site": "Cd", "mean": 2.5, "tensor": [[2.6, -0.19, -0.08], [-0.21, 2.57, -0.2], [0.11, -0.02, 2.32]]}, {"site": "C1", "mean": 0.07, "tensor": [[0.29, -0.52, -0.08], [0.2, -0.22, -0.07], [0.18, -0.49, 0.15]]}, {"site": "C2", "mean": -0.04, "tensor": [[0.28, -0.53, -0.14], [0.3, -0.44, -0.03], [0.13, -0.47, 0.04]]}, {"site": "C3", "mean": -0.27, "tensor": [[-0.52, 0.48, -0.1], [-0.36, -0.16, -0.22], [-0.39, 0.27, -0.13]]}, {"site": "C4", "mean": 0.09, "tensor": [[-0.21, 0.5, -0.12], [-0.31, 0.43, -0.29], [-0.38, 0.26, 0.04]]}, {"site": "P", "mean": 3.25, "tensor": [[3.25, -0.08, 0.07], [0.09, 3.25, 0.16], [-0.14, 0.1, 3.26]]}, {"site": "O1", "mean": -1.23, "tensor": [[-1.43, -0.03, -0.08], [0.03, -0.84, -0.24], [0.19, -0.17, -1.42]]}, {"site": "O2", "mean": -1.73, "tensor": [[-2.43, -0.15, -0.01], [-0.39, -1.18, 0.02], [0.1, 0.05, -1.59]]}, {"site": "O3", "mean": -1.74, "tensor": [[-1.61, 0.35, -0.33], [0.38, -2.15, 0.09], [-0.4, -0.11, -1.46]]}, {"site": "O4", "mean": -1.61, "tensor": [[-1.57, -0.08, 0.34], [-0.02, -0.95, -0.08], [0.78, 0.11, -2.31]]}, {"site": "N1", "mean": -0.45, "tensor": [[-0.32, 0.26, 0.21], [0.35, -0.75, 0.09], [0.22, 0.01, -0.28]]}, {"site": "N2", "mean": -0.4, "tensor": [[-0.31, 0.28, 0.13], [0.32, -0.6, 0.22], [0.17, 0.12, -0.27]]}, {"site": "H1", "mean": 0.63, "tensor": [[0.65, 0, 0.53], [0.03, 0.29, 0], [0.39, -0.07, 0.95]]}, {"site": "H2", "mean": 0.63, "tensor": [[0.28, -0.02, -0.07], [0.02, 0.87, 0.46], [-0.03, 0.47, 0.75]]}, {"site": "H3", "mean": 0.17, "tensor": [[0.16, -0.03, 0], [-0.1, 0.23, -0.02], [0, -0.03, 0.11]]}, {"site": "H4", "mean": 0.17, "tensor": [[0.17, 0, 0.03], [-0.05, 0.13, -0.05], [0.04, -0.02, 0.21]]}, {"site": "H5", "mean": 0.9, "tensor": [[1.64, -0.01, -0.4], [-0.12, 0.35, 0.04], [-0.92, -0.04, 0.71]]}, {"site": "H6", "mean": 0.21, "tensor": [[0.23, -0.04, 0.05], [0.04, 0.26, 0.09], [0.04, 0.05, 0.14]]}, {"site": "Cl", "mean": -1.15, "tensor": [[-1.14, -0.21, 0.04], [-0.2, -1.1, 0.04], [-0.09, -0.01, -1.22]]}]}, "ground_state": {"method": "r²SCAN+rVV10", "program": "dft", "energy_above_hull_meV_per_atom": 207, "magnetic_order": "none"}, "notes_on_the_results": {"notes": ["Light that passes straight through the layers has indices of 1.700 and 1.737, which differ by 0.037."]}, "run_times": {"this_property": ["HSE06 single point (38 atoms, 8 k-points): 10 s on 16 vCPUs (AMD EPYC).", "HSE06 DFPT permittivity and Born charges with their ground state (38 atoms, 8 k-points, further k-points of its own for the field's response): 63 s on 16 vCPUs (AMD EPYC).", "Together these used 19 vCPU-minutes."]}}